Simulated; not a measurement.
{"formula": "Eu2W3O12", "space_group": "C2/c", "property": "the electronic permittivity and Born charges in a chosen functional, on the same structure", "method": {"name": "the electrons' response, starting from the crystal as relaxed in r²SCAN", "program": "our DFT code", "settings": {"functional": "pbesol"}, "in_general": "Perturbation theory in the chosen functional, with no U, gives the electrons' response to a uniform field, with local fields and exchange and correlation. The structure and magnetic order stay the ground state's, so a difference between functionals is the electrons' alone. Against about 20 crystals' measurements, the mean permittivity in PBEsol was typically 10% high, in r²SCAN 4% high and in HSE06 2% off, more at narrow gaps. Our DFT code, or in a repeat VASP, gives the permittivity and the Born charges, and our own scripts impose the crystal's symmetry and the charges' sum rule, and take square roots for the indices."}, "structure": {"cell": {"a": 7.678, "b": 11.409, "c": 11.497, "beta": 109.32}, "sites": [["Eu", "8f", 0.1642, 0.1234, 0.0926], ["W", "4e", 0, 0.8678, 0.25], ["W", "8f", 0.1458, 0.3925, 0.5543], ["O", "8f", 0.0554, 0.2833, 0.444], ["O", "8f", 0.0568, 0.4643, 0.9203], ["O", "8f", 0.1257, 0.2107, 0.8896], ["O", "8f", 0.1375, 0.0453, 0.4559], ["O", "8f", 0.1673, 0.0425, 0.7207], ["O", "8f", 0.2261, 0.3182, 0.6986]], "relaxed_in": "r²SCAN", "starting_structure": "a measured one from the Crystallography Open Database"}, "values": {"electronic_permittivity_in_PBEsol": null, "refractive_index_in_PBEsol": null, "birefringence_in_PBEsol": null}, "notes_on_the_results": {"notes": ["Electronic permittivity: no result. In PBEsol this magnet came out with no gap, or almost none. Its states weren't searched in that functional, so that needn't be the lowest."]}, "run_times": {"this_calculation": ["Our DFT code, PBEsol single point (34 atoms, 96 k-points, spin-polarised): 40 s on 16 vCPUs (AMD EPYC)."]}}